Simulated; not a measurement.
{"reaction": "ZrI3 → ZrI2 + I", "what": "Loss of I from zirconium triiodide as a radical, in the gas", "about": "Each species is calculated as one uncharged molecule in vacuum, in its lowest form found, whatever its form in a real solid, liquid or vapour. Molecules are chosen to fill series, and some have never been made.", "series": ["Loss of I from MI3 as a radical, in the gas", "Loss of X from ZrX3 as a radical, in the gas", "Loss of I from ZrIₙ as a radical, in the gas"], "method": {"program": "The DFT code, in Gaussian basis sets, with all electrons and scalar relativity (X2C).", "structures": "Shapes, conformers and spins were searched with the learned potential OrbMol-v2. The lowest few of each spin were then relaxed in PBE0-D3(BJ), which also gave the harmonic vibrations. That used x2c-TZVPPall on C and H, and the energies' basis on other atoms.", "energies": "Single points on those structures, each with a search for lower electronic states, in x2c-TZVPPall (quadruple zeta from K on) with added diffuse functions, and with no counterpoise correction. Open shells are unrestricted, and so is a singlet where that lowers it. Each species has the spin that is lowest in ωB97M-V, which is the main method. ωB97M(2) is a double hybrid. Its second-order term can fail badly for a partly filled d shell, above all in the first row.", "CCSD(T)": "On restricted Hartree–Fock orbitals, in x2c-TZVPPall, plus MP2's change on going to x2c-QZVPPall with added diffuse functions. Hf to Hg instead have cc-pwCVTZ-PP and cc-pwCVQZ-PP, with core potentials. The valence is correlated, with any shells just under it, and the rest is frozen. It isn't extrapolated to a complete basis.", "thermal_terms": "An ideal gas at 1 bar, of rigid rotors with PBE0-D3(BJ)'s unscaled harmonic vibrations. The entropy of modes under about 100 cm⁻¹ is damped by Grimme's formula. Only one conformer counts, so entropies and free energies of floppy molecules are rough. All the methods share these terms, and the spin–orbit shift.", "charges_and_bond_orders": "Intrinsic charges and spin populations come from the DFT code's own form of intrinsic atomic orbitals, and bond orders are Wiberg–Mayer indices in similar orbitals.", "spin_orbit_coupling": "Its shift is that of self-consistent two-component PBE0, in a triple-zeta basis with spin–orbit core potentials on heavy atoms. A light degenerate radical has its first-order lowering instead, and a free F, Cl or Br atom has its hydride's shift plus that lowering (an atom's from the DFT code's built-in PBE atom)."}, "check_against_measurements": "This reaction counts as unchecked, as the check had too few cases like it. On 30 measured transition metals' bond enthalpies (nearly all to F, Cl or methyl, and none of them to Zr or Hf), ωB97M-V is off by a mean of 18 kJ/mol (4.8%), and passes the marks that were set beforehand.", "check_of_the_search": "Of 139 random reactions that were searched again, with 2.5 times the effort and other random starts, 0 of 263 species and 2 of 32 saddles came out over 4 kJ/mol lower. The largest fall in a barrier was 41 kJ/mol (13%). The reaction enthalpies moved by a mean of 0.1 kJ/mol (0.04%). That leaves out 1 whose repeat hadn't ended.", "doubts": ["Some of these results are doubtful; see the notes after them."], "products_less_reactants": {"enthalpy_at_298_K_kJ_per_mol": {"ωB97M-V": 344.5, "PBE0-D3(BJ)": 356.2, "r²SCAN-D4": 358.3, "ωB97M(2)": 361.0, "CCSD(T)": 363.6}, "agreement": "The 5 values agree on its sign. They span 19 kJ/mol, or 6% of ωB97M-V's.", "its_parts_kJ_per_mol": {"ωB97M-V electronic energy": 377.3, "spin–orbit shift": -31.2, "PBE0-D3(BJ) zero-point energy": -2.2, "heating to 298 K": 0.6}, "PBE0-D3(BJ)_entropy_at_298_K_J_per_mol_K": 136, "ωB97M-V_Gibbs_energy_at_1_bar_kJ_per_mol": {"298 K": 304, "500 K": 275, "700 K": 245}, "D3(BJ)_dispersion's_part_of_PBE0's_value_kJ_per_mol": 9.4}, "the_broken_bond_in_PBE0-D3(BJ)": {"ligand": "I", "distances_Å": {"Zr–I": 2.686}, "bond_order": 1.13, "relaxed_force_constant_N_per_m": 163, "ligand's_intrinsic_charge_e": -0.27, "ligand's_Bader_charge_e": -0.55, "electronic_energy_to_part_the_unrelaxed_fragments_kJ_per_mol": 396, "their_relaxation_afterwards_kJ_per_mol": {"the rest": -8, "the ligand": 0}}, "ceilings_on_the_rate": {"method": "A rough ceiling, as no path was searched: the equilibrium constant, times the rate at which the two products would rejoin if every collision of hard spheres 5 Å across did so, and at most kT/h. A barrier to rejoining, a change of spin or the need to line up makes the real rate lower, perhaps by powers of ten. It's the forward rate alone, in the high-pressure limit, so a small molecule at a reactor's pressure can be far slower, and a surface far faster. The rates aren't checked against measurements, and an error of 10 kJ/mol changes one 8-fold at 300 °C. The methods share their entropies, whose error can be tenfold too, and isn't in the spread.", "200 °C": {"log10_of_the_rate_per_s": {"ωB97M-V": -21.2, "PBE0-D3(BJ)": -22.5, "r²SCAN-D4": -22.7, "ωB97M(2)": -23.0, "CCSD(T)": -23.3}, "spread_across_methods_in_powers_of_ten": 2.1, "in_ωB97M-V": {"set_by": "the products' parting", "ΔH_kJ_per_mol": 344, "log10_of_the_prefactor_of_exp(−ΔH/RT)_per_s": 16.8}}, "300 °C": {"log10_of_the_rate_per_s": {"ωB97M-V": -14.5, "PBE0-D3(BJ)": -15.6, "r²SCAN-D4": -15.8, "ωB97M(2)": -16.0, "CCSD(T)": -16.2}, "spread_across_methods_in_powers_of_ten": 1.7, "in_ωB97M-V": {"set_by": "the products' parting", "ΔH_kJ_per_mol": 344, "log10_of_the_prefactor_of_exp(−ΔH/RT)_per_s": 16.8}}, "400 °C": {"log10_of_the_rate_per_s": {"ωB97M-V": -9.8, "PBE0-D3(BJ)": -10.7, "r²SCAN-D4": -10.9, "ωB97M(2)": -11.1, "CCSD(T)": -11.3}, "spread_across_methods_in_powers_of_ten": 1.5, "in_ωB97M-V": {"set_by": "the products' parting", "ΔH_kJ_per_mol": 343, "log10_of_the_prefactor_of_exp(−ΔH/RT)_per_s": 16.8}}}, "species": [{"species": "ZrI3", "name": "zirconium triiodide", "formula": "I3Zr", "spin": "doublet", "⟨S²⟩_in_ωB97M-V": 0.752, "starts_relaxed": {"by the learned potential": 16, "by DFT, until clearly higher": 5}, "in_PBE0-D3(BJ)": {"bonds_to_the_centre": [{"ligand": "I", "count": 3, "distances_Å": {"Zr–I": 2.686}, "bond_order": 1.13, "relaxed_force_constant_N_per_m": 163, "ligand's_intrinsic_charge_e": -0.27}], "angles_degrees": {"I–Zr–I": [120]}, "centre's_charge_e": {"intrinsic": 0.81, "Bader": 1.65}, "centre's_intrinsic_spin_population": 1.09, "dipole_moment_D": 0.0, "highest_filled_level_eV": -6.23, "orbital_gap_eV": 3.33, "zero_point_energy_kJ_per_mol": 4.8, "entropy_at_298_K_J_per_mol_K": 391, "strongest_harmonic_infrared_bands_[cm⁻¹,km/mol]": [[265, 115]], "atoms_Å": "Zr 0.000 0.000 0.000; I 0.521 1.627 -2.072; I 1.931 -0.568 1.777; I -2.448 -1.065 0.293"}}, {"species": "ZrI2", "name": "zirconium diiodide", "formula": "I2Zr", "spin": "triplet", "⟨S²⟩_in_ωB97M-V": 2.004, "spins_tried": ["singlet", "triplet"], "electronic_energies_of_other_low_spins_over_this_one_kJ_per_mol": {"broken-symmetry singlet (a mixture of spins, with ⟨S²⟩ = 0.89 in ωB97M-V)": {"ωB97M-V": 8.4, "PBE0-D3(BJ)": 16.4, "r²SCAN-D4": 17.5, "ωB97M(2)": 14.6}}, "starts_relaxed": {"by the learned potential": 18, "by DFT, until clearly higher": 6}, "in_PBE0-D3(BJ)": {"bonds_to_the_centre": [{"ligand": "I", "count": 2, "distances_Å": {"Zr–I": 2.711}, "bond_order": 1.03, "relaxed_force_constant_N_per_m": 148, "ligand's_intrinsic_charge_e": -0.35}], "angles_degrees": {"I–Zr–I": [154]}, "centre's_charge_e": {"intrinsic": 0.7, "Bader": 1.24}, "centre's_intrinsic_spin_population": 2.08, "dipole_moment_D": 1.21, "highest_filled_level_eV": -5.84, "orbital_gap_eV": 2.91, "zero_point_energy_kJ_per_mol": 2.6, "entropy_at_298_K_J_per_mol_K": 346, "strongest_harmonic_infrared_bands_[cm⁻¹,km/mol]": [[161, 2], [259, 86]], "atoms_Å": "Zr 0.000 0.000 0.000; I -2.482 -0.014 1.091; I 1.988 -1.039 -1.523"}}, {"species": "I", "name": "iodine atom", "formula": "I", "smiles": "[I]", "spin": "doublet", "⟨S²⟩_in_ωB97M-V": 0.753}], "notes_on_the_results": {"doubts": ["In ωB97M-V the broken-symmetry singlet (a mixture of spins, with ⟨S²⟩ = 0.89 in ωB97M-V) of ZrI2 is only 8 kJ/mol higher, which is too little to be sure of its spin."]}, "run_times": ["search over shapes, conformers and spins, with the learned potential OrbMol-v2, 2 runs (3 to 4 atoms): 12 to 16 s each on 4 vCPUs (AMD EPYC).", "PBE0-D3(BJ) relaxations and vibrations, in the DFT code, 3 runs (1 to 4 atoms): 6 to 3,249 s each on 4 vCPUs (AMD EPYC).", "single points in four functionals, with PBE0's charges and bond orders, in the DFT code, 4 runs (1 to 4 atoms): 7 to 626 s each on 4 vCPUs (AMD EPYC).", "PBE0 single points without and with spin–orbit coupling, in the DFT code, 3 runs (1 to 4 atoms): 4 to 120 s each on 4 vCPUs (AMD EPYC).", "CCSD(T) in a triple-zeta basis, and MP2 in a quadruple-zeta one, in the DFT code (4 atoms): 558 s on 16 vCPUs (AMD EPYC).", "CCSD(T) in a triple-zeta basis, and MP2 in a quadruple-zeta one, in the DFT code (3 atoms): 239 s on 8 vCPUs (AMD EPYC).", "CCSD(T) in a triple-zeta basis, and MP2 in a quadruple-zeta one, in the DFT code (1 atoms): 5 s on 4 vCPUs (AMD EPYC).", "PBE0-D3(BJ) single points of the two unrelaxed fragments, in the DFT code (3 atoms): 30 s on 4 vCPUs (AMD EPYC)."]}